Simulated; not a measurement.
{"formula": "Sr4Nb3O10(PO4)", "space_group": "P1", "property": "orbital make-up of the electronic states", "method": {"name": "r²SCAN, with Löwdin's projections of the states", "program": "our DFT code", "known_error": "In our tests on 61 crystals, our DFT code and VASP agreed within 0.05 eV on a centre and 1 point on a share nine times in ten, but another choice of orbitals often changes a share by 10 to 60% of itself, and typically moves a centre by 0.1 eV, or by 0.3 for an early metal's d and 0.7 for a metal's p."}, "notes": ["Our DFT code projects the states on free atoms' orbitals, made orthogonal by Löwdin's method, and our own script averages over energy, so counts and shares are approximate.", "A shell's centre is the mean energy of the middle 80% of its filled states, over all its element's atoms, and its marks are the means around their 10% and 90% points. Its count includes its share of the bonds, so a formally empty shell has one too.", "What a shell has below the lowest energy that is counted, as in the 2s bands of N, O and F, is left out, so its count can be short.", "Energies are from the valence-band top, and states are counted down to −12 eV. A shell may have gaps between its marks, so its centre is a mean and needn't be a level. Weight in a distant band can pull a mark far out, and the centre too.", "The shares of the highest filled and the lowest empty state are means over any states that are degenerate with them. Those within 0.3 eV can differ, since a flatter band nearby can outweigh that state.", "The rest of the states lies in shells that aren't named, such as most elements' outer s, or in no orbital, as between the atoms. Most metals' empty p shells aren't projected on, so their neighbours' counts and shares take in part of that weight.", "The empty d shell of Sr is projected on for the shares, and not for the counts.", "The d shell of Sr is wide enough to take in part of the neighbours' states, so its weight in the filled states can be too high.", "The remaining notes are on the crystal's structure and ground state.", "The gap in r²SCAN is typically 20 to 30% too narrow, by our tests."], "values": {"filled_shells": {"Nb 4d": {"electrons_per_atom": 2.6, "centre_eV": -4.13, "lower_mark_eV": -5.3, "upper_mark_eV": -2.6}, "P 3p": {"electrons_per_atom": 1.0, "centre_eV": -5.3, "lower_mark_eV": -6.4, "upper_mark_eV": -3.1}, "O 2p": {"electrons_per_atom": 5.0, "centre_eV": -2.77, "lower_mark_eV": -5.1, "upper_mark_eV": -1.1}}, "shares_within_0.3_eV_of_the_valence_band_top_percent": {"O 2p": 96, "Sr 4d": 2, "the rest": 1}, "shares_within_0.3_eV_of_the_conduction_band_bottom_percent": {"Nb 4d": 78, "O 2p": 17, "Sr 4d": 2, "the rest": 2}, "shares_of_the_highest_filled_state_percent": {"O 2p": 97, "Sr 4d": 2, "the rest": 1}, "shares_of_the_lowest_empty_state_percent": {"Nb 4d": 78, "O 2p": 18, "Sr 4d": 2, "the rest": 1}}, "structure": {"cell": {"a": 4.076, "b": 5.677, "c": 13.172, "alpha": 95.17, "beta": 97.86, "gamma": 90.86}, "sites": [["Sr", "1a", 0, 0, 0], ["Sr", "1a", 0.1243, 0.5547, 0.2395], ["Sr", "1a", 0.2795, 0.0986, 0.5545], ["Sr", "1a", 0.8259, 0.6455, 0.7341], ["Nb", "1a", 0.5157, 0.4925, 0.0152], ["Nb", "1a", 0.6071, 0.0441, 0.2371], ["Nb", "1a", 0.7543, 0.5875, 0.4594], ["P", "1a", 0.2827, 0.1393, 0.7929], ["O", "1a", 0.0474, 0.4723, 0.027], ["O", "1a", 0.1327, 0.0244, 0.2225], ["O", "1a", 0.2208, 0.5827, 0.4385], ["O", "1a", 0.3169, 0.3544, 0.7313], ["O", "1a", 0.3655, 0.9166, 0.7264], ["O", "1a", 0.4671, 0.1961, 0.9069], ["O", "1a", 0.5308, 0.6981, 0.9185], ["O", "1a", 0.5932, 0.2045, 0.1085], ["O", "1a", 0.5918, 0.7195, 0.1338], ["O", "1a", 0.6673, 0.3316, 0.32], ["O", "1a", 0.6811, 0.8179, 0.3364], ["O", "1a", 0.7689, 0.3537, 0.5476], ["O", "1a", 0.7776, 0.8384, 0.5575], ["O", "1a", 0.9336, 0.0892, 0.8139]], "relaxed_in": "r²SCAN", "starting_structure": "a calculated one from the Alexandria database"}, "ground_state": {"method": "r²SCAN", "program": "our DFT code", "energy_above_hull_meV_per_atom": 63, "magnetic_order": "none"}, "run_times": {"this_property": ["Our DFT code, r²SCAN single point with density of states, 2 runs (22 atoms, 90 k-points, 700-point k-mesh for the density of states): 2.2 to 2.4 min each on 16 vCPUs (AMD EPYC).", "Of these, the runs added for the analysis of the shells (methods run: r²SCAN) used 38 vCPU-minutes.", "Of these, the runs added for the analysis of the band edges (methods run: r²SCAN) used 35 vCPU-minutes.", "A calculation may also rest on runs that weren't added for it."]}}